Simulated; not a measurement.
{"material": "amorphous SiO₂/largely crystalline HfO₂ with an oxide layer of V, at 10.9×10¹⁴ cations/cm²", "family": "thinner and thicker dipole layers between amorphous silica and largely crystalline hafnia", "design": {"dopant": "V", "codopant": null, "share": 50, "cations": 12}, "added_cations_1e14_per_cm2": {"V": 10.88}, "method": "Learned potentials made this structure. NEP89 quenched the two films, and PET-MAD relaxed them, and then, with every mass set to 25 u, melted the middle of the stack at 5000 K, held it at 3200 K for 4.5 ps, cooled it to 1400 K in 9 ps and then to 100 K, and relaxed it. r²SCAN at 500 eV (PAW, Γ point, dipole correction) then relaxed it for up to 12 steps, towards 0.12 eV/Å. Atoms tagged 0 stayed where the potentials put them, and those tagged 2 moved as one body. The undoped stacks' and crystalline oxides' values were calculated beforehand in the DFT code, with the same PAW files. A threshold shift is the vacuum step of a blank, which is the same stack with a layer of HfO₂, less this stack's. Each film's order is measured by the strongest Bragg peak of its outermost 12 cations, which is 1 in a perfect crystal. With only that many atoms, even a glass has a sizeable peak by chance. They are mostly atoms that are held during the melt, so either film can be less ordered nearer the layer. A cell counts only if a chain of bonds to oxygen joins the silica to the hafnia. By our own rule, a bond is within 1.25 times the sum of two covalent radii, or 3.1 Å for Ag, Cd, Hg, Tl, Pb, Bi and Po. This test wasn't applied to the blank's cells, or to those of the check against measurements. The blank's layer has as many cations as this one. What HSE06 adds to the blank is taken from a blank with eight.", "check_against_measurements": "At this dose the method failed its check. With La, Al and Y, mean shifts from the blank were 0.37 V off, where predicting no shift gives 0.29, though the three came out in the measured order. From the stack with no layer, which wasn't the check's zero, they were 0.20 V off. The measured values were interpolated or scaled from other doses, and the other elements and quantities are unchecked at this one. No measured shift was compared for V.", "limits": "There is no silicon channel, gate metal or fixed charge, and the layer was put at the interface by hand. The potentials have no explicit long-range electrostatics. PET-MAD's energies favour large dipoles more than r²SCAN's do, so it probably exaggerates differences between layers. The slab's free faces can set its gap. The melt's height is fixed by an assumed volume for each oxide, which the added thickness mostly repeats.", "zero_of_the_shifts": "The blank only adds HfO₂ to HfO₂, which should shift nothing, yet its vacuum step lies 0.41 ± 0.05 V from that of the stack with no layer, for an unknown cause. So the zero of these shifts is unsure by about that much, and those from the blank were mostly more negative than the measured ones.", "threshold_shift_of_all_cells_V": {"mean": -0.652, "standard_error": 0.079, "cells": 111, "mean_from_the_stack_with_no_layer": -0.259}, "r2SCAN": {"vacuum_step_hafnia_less_silica_eV": 1.127, "slab_gap_eV": 1.624, "highest_filled_state_shares": {"O": 0.93, "Si": 0.0, "Hf": 0.06, "V": 0.01}, "lowest_empty_state_shares": {"O": 0.2, "Si": 0.0, "Hf": 0.01, "V": 0.78}, "threshold_shift_V": -1.871, "largest_force_left_eV_per_angstrom": 0.095, "dopants": {"V": {"effective_coordination_number": 3.89, "oxygen_bond_angstrom": 1.728, "share_of_its_oxygens_on_Si": 0.07, "share_of_its_oxygens_on_Hf": 0.58}}, "strongest_Bragg_peak_of_the_outermost": {"Hf": 1.0, "Si": 0.58}, "fewest_bonds_to_cut_to_part_the_films": 3, "Si_O_Si_bridges": 46, "oxygens_on_one_Si": 3, "O_O_bonds": 0}, "structure_from_the_learned_potentials": {"cell_angstrom": [10.5, 10.5, 32.0], "elements": "O O O Si O Si O Si O O O Si Si O Si O Si O O Si O O O Si Si O O O Si Si O Si O Si O Si O Si O Si O O Si O Si O O O O Si O O O O O O O O O O Si O Si O Si O O O O O Si O Hf Hf O Hf O O O O O O Hf O Hf Hf O Hf O Hf O O O O O Hf Hf Hf O O Hf O Hf O O O O Hf Hf O O O Hf O O O Hf O O Hf O O O Hf O O O O O O Hf O Hf O O O Hf O O Hf O O Hf O O O V O O V O O O V O O O O V V O O V O V O V O O O O O O V V O O O O O O V O O V O", "tags": "111010011010001111101001000000111001010101100100101101010011110010001110222112122122121111221112111212121121212122121122212221212111212212121221111111111111111111111111111111111111111111", "positions_angstrom": [[2.68, 5.856, 10.214], [3.855, 1.582, 12.019], [4.368, 0.164, 9.927], [3.048, 6.274, 8.686], [5.712, 5.683, 9.839], [3.704, 4.766, 6.221], [3.866, 1.414, 7.732], [4.195, 0.043, 11.551], [0.362, 0.075, 15.849], [5.513, 8.206, 5.606], [6.599, 5.042, 12.218], [8.765, 9.824, 6.539], [5.03, 0.634, 8.548], [2.208, 0.648, 5.783], [1.976, 8.544, 12.868], [5.639, 9.965, 12.068], [5.638, 7.168, 9.236], [8.257, 9.175, 11.627], [8.557, 1.534, 10.058], [8.962, 6.721, 6.73], [4.553, 6.687, 12.094], [8.94, 5.704, 8.01], [10.147, 10.12, 5.695], [3.146, 5.949, 11.782], [7.987, 1.631, 8.526], [7.657, 6.452, 5.76], [0.04, 3.918, 9.167], [5.44, 9.821, 7.657], [5.764, 9.775, 6.05], [8.961, 4.293, 8.807], [2.972, 9.523, 11.948], [6.699, 8.773, 11.704], [0.779, 1.453, 9.313], [3.611, 1.467, 6.131], [2.461, 5.691, 5.618], [5.874, 6.287, 12.97], [8.666, 0.412, 7.729], [9.054, 1.94, 11.618], [1.766, 6.825, 7.865], [0.384, 10.482, 9.036], [6.324, 6.992, 7.804], [7.894, 4.284, 10.057], [3.762, 3.074, 11.338], [6.371, 1.542, 8.599], [6.106, 6.777, 6.198], [9.811, 0.61, 12.162], [8.414, 3.063, 7.877], [5.112, 5.533, 5.795], [0.398, 8.788, 12.482], [1.471, 6.856, 6.256], [6.33, 8.246, 10.2], [10.287, 9.495, 10.077], [4.819, 0.511, 5.455], [7.911, 4.121, 14.811], [8.879, 8.308, 7.135], [1.245, 4.255, 13.667], [3.632, 4.993, 7.842], [3.628, 3.132, 5.809], [2.121, 6.948, 12.534], [10.385, 2.889, 11.44], [9.788, 9.599, 11.682], [6.733, 7.644, 12.845], [1.202, 9.896, 6.201], [1.726, 8.403, 5.722], [6.396, 4.514, 10.709], [1.096, 9.805, 7.806], [4.09, 7.516, 8.885], [7.354, 10.024, 5.722], [5.249, 3.324, 10.656], [2.428, 3.043, 10.352], [0.838, 2.906, 10.148], [10.402, 6.494, 5.988], [4.098, 9.4, 26.111], [9.355, 9.396, 26.124], [5.245, 0.647, 26.545], [3.284, 9.194, 22.39], [1.754, 4.232, 22.917], [0.319, 2.395, 24.727], [1.712, 7.71, 22.921], [5.57, 5.899, 24.726], [5.241, 4.15, 26.541], [1.892, 5.992, 20.993], [4.094, 5.897, 26.111], [8.101, 2.396, 24.54], [3.768, 3.062, 18.884], [1.436, 0.647, 25.009], [4.286, 3.876, 22.468], [3.101, 10.05, 19.261], [2.233, 8.914, 14.411], [8.338, 6.001, 22.354], [0.322, 9.397, 24.728], [8.096, 5.899, 24.54], [1.626, 0.338, 22.772], [6.932, 4.315, 22.899], [8.865, 1.999, 20.354], [1.431, 7.646, 25.005], [3.254, 5.903, 22.484], [2.776, 2.434, 22.324], [7.105, 7.636, 22.846], [2.805, 0.652, 26.484], [0.574, 4.379, 21.06], [10.498, 7.642, 26.539], [5.702, 0.66, 21.173], [5.24, 7.648, 26.542], [1.424, 0.538, 20.105], [4.21, 7.63, 22.921], [8.059, 0.648, 26.502], [6.494, 0.07, 16.995], [4.095, 2.397, 26.113], [4.087, 0.768, 22.393], [2.844, 5.894, 24.522], [7.086, 9.586, 20.722], [1.432, 4.145, 25.006], [2.85, 9.408, 24.524], [2.387, 9.533, 17.463], [5.576, 9.4, 24.732], [8.214, 2.461, 22.378], [10.04, 9.479, 21.056], [2.801, 4.149, 26.48], [9.353, 2.393, 26.123], [0.316, 5.894, 24.723], [0.061, 3.81, 19.16], [8.056, 7.648, 26.497], [6.686, 4.148, 25.022], [10.498, 4.144, 26.541], [9.347, 0.727, 22.598], [2.848, 2.395, 24.523], [5.008, 5.938, 21.415], [2.802, 7.649, 26.474], [6.872, 0.535, 22.882], [8.32, 9.335, 22.41], [9.557, 7.672, 22.718], [9.35, 5.894, 26.122], [9.259, 1.786, 14.606], [8.055, 4.147, 26.496], [8.105, 9.405, 24.541], [0.548, 7.658, 21.296], [0.002, 0.644, 26.544], [6.487, 2.514, 21.259], [6.69, 0.649, 25.026], [4.194, 1.274, 19.701], [5.575, 2.398, 24.733], [6.685, 7.648, 25.023], [0.64, 2.342, 21.716], [2.021, 2.043, 18.044], [9.408, 4.118, 22.348], [4.713, 5.914, 16.025], [2.454, 4.522, 18.109], [2.24, 8.744, 20.616], [5.696, 4.429, 21.407], [5.643, 2.694, 14.315], [4.602, 2.646, 16.964], [7.285, 1.775, 16.064], [1.159, 3.477, 17.877], [7.293, 5.329, 20.625], [7.331, 9.004, 18.153], [9.866, 6.079, 20.841], [4.988, 9.656, 18.21], [0.43, 0.62, 21.491], [4.52, 1.986, 15.412], [4.598, 9.405, 20.65], [2.888, 2.276, 14.815], [1.997, 3.854, 14.988], [7.692, 3.747, 18.481], [9.292, 0.81, 15.977], [0.555, 7.93, 16.371], [6.973, 5.481, 18.787], [3.444, 4.394, 12.248], [5.73, 5.364, 17.329], [3.224, 5.012, 15.48], [6.877, 1.146, 18.706], [2.575, 3.335, 20.536], [4.27, 7.391, 16.353], [7.531, 2.654, 14.448], [6.156, 8.755, 19.314], [4.96, 0.351, 15.621], [0.696, 3.688, 16.182], [5.244, 4.083, 19.717], [8.208, 6.269, 18.262], [8.217, 9.996, 15.949], [5.632, 5.937, 14.507], [1.46, 9.17, 16.044], [9.441, 1.618, 17.607], [7.871, 2.443, 12.556], [8.261, 2.2, 18.795], [5.953, 7.118, 19.324]]}, "structure_after_r2SCAN": {"cell_angstrom": [10.5, 10.5, 32.0], "elements": "O O O Si O Si O Si O O O Si Si O Si O Si O O Si O O O Si Si O O O Si Si O Si O Si O Si O Si O Si O O Si O Si O O O O Si O O O O O O O O O O Si O Si O Si O O O O O Si O Hf Hf O Hf O O O O O O Hf O Hf Hf O Hf O Hf O O O O O Hf Hf Hf O O Hf O Hf O O O O Hf Hf O O O Hf O O O Hf O O Hf O O O Hf O O O O O O Hf O Hf O O O Hf O O Hf O O Hf O O O V O O V O O O V O O O O V V O O V O V O V O O O O O O V V O O O O O O V O O V O", "tags": "111010011010001111101001000000111001010101100100101101010011110010001110222112122122121111221112111212121121212122121122212221212111212212121221111111111111111111111111111111111111111111", "positions_angstrom": [[2.673, 5.827, 10.192], [3.843, 1.552, 11.989], [4.366, 0.147, 9.909], [3.048, 6.274, 8.686], [5.709, 5.653, 9.805], [3.704, 4.766, 6.221], [3.866, 1.414, 7.732], [4.178, 0.017, 11.53], [0.087, -0.226, 15.63], [5.513, 8.206, 5.606], [6.596, 5.042, 12.187], [8.765, 9.824, 6.539], [5.03, 0.634, 8.548], [2.208, 0.648, 5.783], [1.961, 8.525, 12.8], [5.611, 9.935, 12.057], [5.635, 7.149, 9.24], [8.235, 9.187, 11.6], [8.563, 1.51, 10.038], [8.962, 6.721, 6.73], [4.558, 6.681, 12.017], [8.94, 5.704, 8.01], [10.147, 10.12, 5.695], [3.148, 5.928, 11.759], [7.987, 1.631, 8.526], [7.657, 6.452, 5.76], [0.04, 3.918, 9.167], [5.44, 9.821, 7.657], [5.764, 9.775, 6.05], [8.961, 4.293, 8.807], [2.938, 9.5, 11.856], [6.688, 8.761, 11.696], [0.788, 1.454, 9.315], [3.611, 1.467, 6.131], [2.461, 5.691, 5.618], [5.856, 6.277, 12.936], [8.666, 0.412, 7.729], [9.021, 1.922, 11.61], [1.766, 6.825, 7.865], [0.408, 10.479, 9.052], [6.324, 6.992, 7.804], [7.889, 4.274, 10.042], [3.765, 3.054, 11.338], [6.371, 1.542, 8.599], [6.106, 6.777, 6.198], [9.814, 0.6, 12.127], [8.414, 3.063, 7.877], [5.112, 5.533, 5.795], [0.378, 8.754, 12.433], [1.471, 6.856, 6.256], [6.333, 8.231, 10.188], [10.278, 9.483, 10.057], [4.819, 0.511, 5.455], [7.807, 4.073, 14.777], [8.879, 8.308, 7.135], [1.113, 4.338, 13.398], [3.632, 4.993, 7.842], [3.628, 3.132, 5.809], [2.121, 6.934, 12.483], [10.341, 2.881, 11.427], [9.77, 9.588, 11.662], [6.731, 7.627, 12.825], [1.202, 9.896, 6.201], [1.726, 8.403, 5.722], [6.39, 4.489, 10.694], [1.096, 9.805, 7.806], [4.09, 7.516, 8.885], [7.354, 10.024, 5.722], [5.237, 3.305, 10.632], [2.412, 3.034, 10.372], [0.823, 2.906, 10.164], [10.402, 6.494, 5.988], [3.878, 9.3, 25.863], [9.135, 9.295, 25.876], [5.025, 0.547, 26.297], [3.089, 9.102, 22.183], [1.542, 4.14, 22.657], [0.099, 2.295, 24.479], [1.517, 7.593, 22.672], [5.35, 5.799, 24.478], [5.021, 4.05, 26.293], [1.689, 5.901, 20.737], [3.874, 5.796, 25.863], [7.881, 2.295, 24.292], [3.566, 3.004, 18.677], [1.216, 0.547, 24.761], [4.075, 3.74, 22.225], [2.881, 9.97, 19.061], [2.232, 8.904, 14.325], [8.144, 5.916, 22.118], [0.102, 9.296, 24.48], [7.876, 5.798, 24.292], [1.415, 0.25, 22.513], [6.709, 4.22, 22.648], [8.64, 1.947, 20.082], [1.211, 7.546, 24.757], [3.03, 5.82, 22.244], [2.518, 2.312, 22.093], [6.903, 7.538, 22.578], [2.585, 0.552, 26.236], [0.366, 4.287, 20.812], [10.278, 7.541, 26.291], [5.498, 0.577, 20.927], [5.02, 7.547, 26.294], [1.184, 0.463, 19.825], [4.014, 7.536, 22.666], [7.839, 0.547, 26.254], [6.21, -0.021, 16.784], [3.875, 2.296, 25.865], [3.874, 0.68, 22.134], [2.624, 5.793, 24.274], [6.882, 9.475, 20.454], [1.212, 4.045, 24.758], [2.63, 9.308, 24.276], [2.083, 9.335, 17.33], [5.356, 9.3, 24.484], [8.002, 2.373, 22.139], [9.831, 9.396, 20.822], [2.581, 4.048, 26.232], [9.133, 2.292, 25.875], [0.096, 5.794, 24.475], [-0.134, 3.744, 18.885], [7.836, 7.547, 26.249], [6.466, 4.047, 24.774], [10.278, 4.044, 26.293], [9.129, 0.652, 22.31], [2.628, 2.294, 24.275], [4.797, 5.824, 21.194], [2.582, 7.549, 26.226], [6.655, 0.421, 22.623], [8.1, 9.232, 22.166], [9.363, 7.588, 22.469], [9.13, 5.793, 25.874], [9.099, 1.694, 14.495], [7.835, 4.046, 26.248], [7.885, 9.304, 24.293], [0.349, 7.566, 21.05], [-0.218, 0.544, 26.296], [6.282, 2.421, 21.019], [6.47, 0.548, 24.778], [3.962, 1.205, 19.459], [5.355, 2.297, 24.485], [6.465, 7.548, 24.775], [0.421, 2.242, 21.469], [1.816, 2.029, 17.741], [9.19, 4.017, 22.097], [4.51, 5.891, 15.898], [2.29, 4.505, 17.882], [2.037, 8.676, 20.408], [5.454, 4.3, 21.226], [5.507, 2.714, 14.102], [4.425, 2.607, 16.734], [7.056, 1.748, 15.921], [0.986, 3.48, 17.616], [7.104, 5.236, 20.377], [7.042, 8.911, 17.862], [9.663, 5.983, 20.607], [4.725, 9.588, 17.959], [0.213, 0.513, 21.231], [4.346, 1.995, 15.172], [4.408, 9.32, 20.387], [2.72, 2.332, 14.563], [1.816, 3.897, 14.744], [7.475, 3.643, 18.206], [9.08, 0.622, 15.793], [0.493, 7.602, 16.051], [6.75, 5.368, 18.608], [3.467, 4.385, 12.235], [5.449, 5.258, 17.18], [3.032, 5.047, 15.259], [6.618, 1.05, 18.493], [2.363, 3.254, 20.3], [4.097, 7.373, 16.253], [7.388, 2.62, 14.388], [5.905, 8.662, 19.092], [4.722, 0.341, 15.345], [0.514, 3.739, 15.911], [5.05, 3.996, 19.495], [7.934, 6.184, 18.003], [7.892, 9.918, 15.651], [5.539, 5.924, 14.443], [1.276, 8.958, 15.873], [9.22, 1.413, 17.391], [7.78, 2.407, 12.465], [8.018, 2.093, 18.537], [5.708, 7.03, 19.11]]}, "notes_on_the_results": {"note": "This is one small cell. Its step scatters from cell to cell by 0.6 to 1.2 V, depending on the layer, so only the mean of many is a prediction. A state's shares are as the DFT code divides it among the atoms, and another division would give other shares. In 27 of the 111 cells in the mean, cutting 3 bonds or fewer would part the two films. The other 84 have a mean shift of −0.61 ± 0.08 V."}, "run_times": ["melt and quench of 2 cells with the learned potential PET-MAD, 64 runs (186 atoms): 2,496 to 8,073 s each on 4 vCPUs (AMD EPYC, Intel Xeon).", "r²SCAN relaxation, 127 runs (186 atoms): 136 to 1,476 s each on 16 vCPUs (AMD EPYC, Intel Xeon).", "HSE06 single point, 4 runs (186 atoms): 783 to 1,793 s each on 16 vCPUs (AMD EPYC, Intel Xeon)."]}